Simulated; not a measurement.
{"step": "CH3C(CH2)NC(CH3)NCH(CH2)CH2* → CH2CH(CH2)NC(CH3)NC(CH2)CH2* + H*", "face": "NiAl(100)", "about": "Part of a network of reactions for the thermal atomic layer deposition of NiAl on itself. The slab was cut from the crystal at rev-vdW-DF2's lattice (a = 2.881 Å), and is 8.6 Å thick, with its lowest 57% of atoms held and Al outermost. In rev-vdW-DF2 its surface energy is 26% above that of the lowest face that was tried, (110), at chemical potentials midway between those of the film's equilibria with its two neighbouring solids. In rev-vdW-DF2's tests of this slab with Cl, CO and an adatom, a finer k-mesh than the energies' moved an energy of adsorption by up to 0.02 eV (1.4%), a wider cell (where the site was the same) by 0.007 eV (0.4%), and more held layers by 0.03 eV (1.9%), where the percentages are of those energies' mean size.", "method": "Plane-wave PAW DFT in our DFT code. rev-vdW-DF2 made the structures and vibrations, from starts that learned potentials proposed, and r²SCAN+rVV10, optB88-vdW and RPBE are single points on those structures. optB88-vdW is close kin to rev-vdW-DF2, so their agreement shows little, and RPBE has no dispersion, so it binds large fragments too weakly. A star marks what is adsorbed. Each fragment is alone in its cell on a clean face, where a film that grows is crowded and rough. Energies are electronic, with no zero-point energy unless they say so. The slab is Al72Ni54, with its lowest 72 atoms held, in a cell of 1.49 nm² by 27.5 Å, with a dipole correction. Its k-mesh is 2×2 shifted for structures and 3×3 shifted for energies, which are extrapolated from a Gaussian smearing of 0.2 eV. Each energy had a search for lower electronic states. rev-vdW-DF2's also tested for a magnet, and the other methods have spin only where it found one. Wavenumbers are with the slab held still, so by the reduced mass the stretch of a bond to one of its atoms is too low, by up to about half where that atom is much the lighter. Reactants and products are each at their lowest found, and apart, from runs that aren't among those timed here. Atoms count as bonded within 1.22 times the sum of their covalent radii plus 0.1 Å, and hollows of different stacking aren't told apart.", "search": "The learned potential PET-MAD began 18 scans and 40 guesses with the bonds half made, and refined the lowest, which it also tried at 24 other places. Another learned potential climbed from 32 copies of the lowest tops. DFT tried 2 of the lowest paths, and a lower one may exist. Moves between sites and conformers are taken to be faster than the step. One calculator jumped between all these structures, which is the likely cause of any warning on its trajectory's energy.", "known_errors": ["Against 15 barriers of small molecules on Ru, Rh, Ir and NiAl, derived from measurements (three are those of functionals that match molecular beams, one of them RPBE), the mean absolute error was 0.41 eV (46% of the mean size) in rev-vdW-DF2, 0.50 (55%) in r²SCAN+rVV10, 0.35 (39%) in optB88-vdW and 0.16 (18%) in RPBE. On average rev-vdW-DF2 put the 7 from the gas 0.56 eV (77%) too low, the 5 splittings on the surface 0.29 eV (31%) too low and the 3 recombinations 0.28 eV (22%) too high. In rev-vdW-DF2, 29 differences between them of over 0.2 eV (0.87 on average) were 58% off, and 86% had the right sign. So rev-vdW-DF2 missed our pass mark (0.2 eV and 25%, with differences under 50% off and 85% right in sign). RPBE met it. Trends between faces are barely tested. No measured case had a halogen, a precursor or a large ligand, or was on Mo or a silicide.", "A random 162 steps were searched again on PET-MAD alone, about three times as hard and from another seed. In rev-vdW-DF2 its top was over 0.1 eV lower (about 14% of a typical barrier) in 24, and that much higher in 11. Only 10 of the lower ones were converged saddles that lead to the products, and those were at most 0.5 eV lower.", "As a test of the program alone, VASP made r²SCAN+rVV10 single points on the same structures for 1099 steps of smaller fragments without spin. Its barriers differed from our DFT code's by a mean 0.004 eV (0.6% of their mean size), and by at most 0.03."], "outcome": "The top is a saddle that was converged on DFT's forces, with a negative curvature along its mode. DFT relaxations from its two sides gave the structures before and after it. Those could stop at 0.05 eV/Å, so either may be a shelf and no true minimum.", "top_above_the_reactants_eV": {"rev-vdW-DF2": 0.67, "r²SCAN+rVV10": 0.73, "optB88-vdW": 0.69, "RPBE": 0.59, "range": "0.14 eV, 21% of their mean size (0.06 eV without RPBE)"}, "reaction_energy_eV": {"rev-vdW-DF2": -0.52, "r²SCAN+rVV10": -0.59, "optB88-vdW": -0.54, "RPBE": -0.52, "range": "0.07 eV, 13% of their mean size (0.07 eV without RPBE)", "signs": "agree"}, "rates": {"about": "By transition-state theory, at kT/h over the highest in free energy of the top and the two sides, with no tunnelling, diffusion or count of equivalent paths. Where two fragments meet, a constant is per site, and is to be multiplied by both coverages. The adsorbate's atoms vibrate harmonically on a rigid slab, with imaginary modes and those under 50 cm⁻¹ raised to that, which understates the entropy of what is loosely bound.", "°C": [200, 300, 400], "forward": {"rev-vdW-DF2_zero_point_change_to_the_top_eV": -0.15, "rev-vdW-DF2_prefactor_over_the_top_at_300_°C_per_s": "7.5e+12", "log10_rate_constant_per_s": {"rev-vdW-DF2": [7.3, 8.3, 9.1], "r²SCAN+rVV10": [6.6, 7.8, 8.6], "optB88-vdW": [7.1, 8.2, 8.9], "RPBE": [8.1, 9.0, 9.6], "range": [1.5, 1.2, 1.0], "range_without_RPBE": [0.7, 0.5, 0.5]}}, "backward": {"rev-vdW-DF2_zero_point_change_to_the_top_eV": -0.03, "rev-vdW-DF2_prefactor_over_the_top_at_300_°C_per_s": "9.5e+12", "log10_rate_constant_per_s": {"rev-vdW-DF2": [0.7, 2.9, 4.4], "r²SCAN+rVV10": [-0.8, 1.7, 3.4], "optB88-vdW": [0.3, 2.5, 4.1], "RPBE": [1.5, 3.5, 4.9], "range": [2.3, 1.8, 1.5], "range_without_RPBE": [1.5, 1.2, 1.0]}}}, "in_rev-vdW-DF2": {"apart": {"CH3C(CH2)NC(CH3)NCH(CH2)CH2*": "C to 1 Al (×4); N to 1 Al (×2)", "CH2CH(CH2)NC(CH3)NC(CH2)CH2*": "C to 1 Al (×4); N to 1 Al (×2)", "H*": "H to 1 Al"}, "along_the_path": {"before": {"eV_against_the_top_on_the_structures_mesh": -0.21, "parting_C5–H7_Å": 1.1, "bonded": "C to 1 Al (×3); N to 1 Al (×2)"}, "top": {"eV_against_the_top_on_the_structures_mesh": 0.0, "parting_C5–H7_Å": 1.43, "bonded": "C to 1 Al (×3); H to 1 Al; N to 1 Al (×2)"}, "after": {"eV_against_the_top_on_the_structures_mesh": -0.58, "parting_C5–H7_Å": 2.67, "bonded": "C to 1 Al (×3); H to 1 Al; N to 1 Al (×2)"}}, "at_the_top": {"bonds_to_the_slab_Å": {"C1–Al(s)": [2.09], "H7–Al(s)": [1.79], "N9–Al(s)": [1.96], "N15–Al(s)": [1.92], "C18–Al(s)": [2.04], "C21–Al(s)": [2.05]}, "own_bonds_Å": {"C1–C4": 1.47, "C4–C5": 1.4, "C4–N9": 1.43, "N9–C10": 1.35, "C10–C11": 1.51, "C10–N15": 1.33, "N15–C16": 1.48, "C16–C18": 1.55, "C16–C21": 1.55}, "bader_charge_e": -3.32, "bader_charges_e": {"C1": -0.55, "C4": 0.29, "C5": -0.04, "N9": -1.4, "C10": 1.03, "C11": 0.01, "N15": -1.39, "C16": 0.34, "C18": -0.64, "C21": -0.64}, "work_function_eV": {"clean": 4.24, "with_it": 3.65}, "largest_move_of_a_slab_atom_Å": 0.19, "wavenumbers_cm-1": "927i 77 114 120 130 167 174 193 239 260 296 315 351 390 416 423 451 464 484 525 535 564 612 621 626 650 676 825 833 859 886 919 957 964 1000 1009 1017 1037 1050 1076 1117 1132 1169 1228 1251 1266 1312 1341 1358 1369 1378 1384 1394 1419 1434 1477 1514 2878 2891 2899 2916 2931 2939 2950 3003 3011 3012 3043 3096", "structure_Å": "C1 0.00 0.00 2.20; H2 -0.53 0.91 2.54; H3 1.01 -0.02 2.64; C4 -0.78 -1.21 2.47; C5 -0.27 -2.45 2.88; H6 0.72 -2.46 3.36; H7 0.08 -3.27 1.75; H8 -0.98 -3.18 3.27; N9 -2.10 -1.19 1.91; C10 -3.09 -0.53 2.54; C11 -3.04 -0.42 4.04; H12 -2.03 -0.63 4.39; H13 -3.36 0.57 4.38; H14 -3.71 -1.17 4.50; N15 -4.09 -0.01 1.84; C16 -5.43 0.20 2.45; H17 -5.31 0.19 3.54; C18 -6.00 1.58 2.08; H19 -7.01 1.65 2.51; H20 -5.39 2.34 2.60; C21 -6.28 -1.04 2.06; H22 -7.34 -0.87 2.33; H23 -5.95 -1.89 2.70; Al(s) 0.06 0.27 0.13; Al(s) 0.08 -3.81 0.05; Al(s) -2.08 -1.73 0.03; Al(s) -4.01 0.26 -0.06; Al(s) -6.10 2.18 0.13; Al(s) -6.12 -1.69 0.12"}}, "notes": ["Whatever has over nine atoms other than H is in a wider cell than the rest. Each energy is taken against its own cell's clean slab."], "run_times": ["a search for a fragment's poses with the learned potential PET-MAD (149 atoms): 1,278 s on 16 vCPUs (Intel Xeon).", "a search for a step's saddles with the learned potential PET-MAD (149 atoms): 1,497 s on 16 vCPUs (AMD EPYC).", "rev-vdW-DF2 search for a saddle and its ends in our DFT code, with the learned potential PET-MAD choosing the steps (149 atoms): 1,307 s on 16 vCPUs (AMD EPYC).", "rev-vdW-DF2 relaxation of a slab in our DFT code (126 atoms): 69 s on 16 vCPUs (Intel Xeon).", "rev-vdW-DF2 single point on a slab in our DFT code, with a search for lower electronic states, 3 runs (126 to 149 atoms): 41 to 865 s each on 16 vCPUs (AMD EPYC).", "r²SCAN+rVV10 single point on a slab in our DFT code, with a search for lower electronic states, 2 runs (126 to 149 atoms): 311 to 594 s each on 16 vCPUs (Intel Xeon).", "optB88-vdW single point on a slab in our DFT code, with a search for lower electronic states, 2 runs (126 to 149 atoms): 117 to 259 s each on 16 vCPUs (AMD EPYC, Intel Xeon).", "RPBE single point on a slab in our DFT code, with a search for lower electronic states, 2 runs (126 to 149 atoms): 94 to 196 s each on 16 vCPUs (Intel Xeon).", "searches for saddles and their ends with a learned potential, and not DFT (149 atoms): 23 s on one shared H100.", "rev-vdW-DF2 force constants of an adsorbate by finite differences in our DFT code, 4 runs (149 atoms): 1,240 to 1,306 s each on 16 vCPUs (AMD EPYC)."]}